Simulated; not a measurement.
{"formula": "ZrV6P4", "space_group": "P-6m2", "property": "orbital make-up of the electronic states", "method": {"name": "r²SCAN, with Löwdin's projections of the states", "program": "our DFT code", "known_error": "In our tests on 61 crystals, our DFT code and VASP agreed within 0.05 eV on a centre and 1 point on a share nine times in ten, but another choice of orbitals often changes a share by 10 to 60% of itself, and typically moves a centre by 0.1 eV, or by 0.3 for an early metal's d and 0.7 for a metal's p."}, "notes": ["Our DFT code projects the states on free atoms' orbitals, made orthogonal by Löwdin's method, and our own script averages over energy, so counts and shares are approximate.", "A shell's centre is the mean energy of the middle 80% of its filled states, over all its element's atoms, and its marks are the means around their 10% and 90% points. Its count includes its share of the bonds, so a formally empty shell has one too.", "Energies are from the Fermi level, and states are counted down to −17 eV. A shell may have gaps between its marks, so its centre is a mean and needn't be a level. Weight in a distant band can pull a mark far out, and the centre too.", "Densities of states are of both spins, and are converged to about 5%, except beside narrow peaks and in dips. Those at the Fermi level are averaged over about 0.1 eV, so beside a steep edge they take in its tail.", "The rest of the states lies in shells that aren't named, such as most elements' outer s, or in no orbital, as between the atoms. Most metals' empty p shells aren't projected on, so their neighbours' counts and shares take in part of that weight.", "The remaining notes are on the crystal's structure and ground state.", "r²SCAN can give a metal moments that are too large, or that the real one lacks, and can choose the wrong order."], "values": {"filled_shells": {"Zr 4d": {"electrons_per_atom": 3.2, "centre_eV": -3.0, "lower_mark_eV": -7.7, "upper_mark_eV": -0.7}, "V 3d": {"electrons_per_atom": 4.1, "centre_eV": -2.13, "lower_mark_eV": -5.5, "upper_mark_eV": -0.4}, "P 3p": {"electrons_per_atom": 3.7, "centre_eV": -4.75, "lower_mark_eV": -6.5, "upper_mark_eV": -2.7}}, "states_at_the_fermi_level_per_eV_per_atom": 0.52, "mean_states_per_eV_per_atom_in_ranges_from_the_fermi_level": {"−1.5 to 0 eV": 0.68, "−0.3 to 0 eV": 0.63, "0 to 0.3 eV": 0.56, "0 to 1.5 eV": 0.93}, "shares_at_the_fermi_level_percent": {"V 3d": 79, "Zr 4d": 9, "P 3p": 5, "the rest": 6}, "states_at_the_fermi_level_per_eV_per_atom_of_its_element": {"Zr 4d": 0.53, "V 3d": 0.75, "P 3p": 0.076}}, "structure": {"cell": {"a": 7.257, "c": 3.286}, "sites": [["Zr", "1a", 0, 0, 0], ["V", "3j", 0.5323, 0.4677, 0], ["V", "3k", 0.2019, 0.7981, 0.5], ["P", "1c", "1/3", "2/3", 0], ["P", "3k", 0.819, 0.181, 0.5]], "relaxed_in": "r²SCAN", "starting_structure": "a calculated one, made by putting other elements into a structure from the Materials Project or the Crystallography Open Database and relaxing it with the learned potential PET-OMat"}, "ground_state": {"method": "r²SCAN", "program": "our DFT code", "energy_above_hull_meV_per_atom": 48, "magnetic_order": "ferrimagnetic"}, "notes_on_the_results": {"notes": ["Within 1.5 eV of the Fermi level the density of states, per eV and atom and averaged over about 0.1 eV, is highest (1.33) at +1.05 eV. Within 1.5 eV of the Fermi level it is lowest (0.47) at +0.35 eV."]}, "run_times": {"this_property": ["Our DFT code, r²SCAN single point with density of states (11 atoms, 396 k-points, 2,420-point k-mesh for the density of states, spin-polarised): 58 s on 16 vCPUs (AMD EPYC)."]}}